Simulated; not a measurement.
{"formula": "Na6MgH8", "space_group": "Fm-3m", "property": "spin–orbit splittings at the band edges", "method": {"name": "r²SCAN with spin–orbit coupling", "program": "dft", "known_error": "In our tests on 11 semiconductors with no atom heavier than tellurium, r²SCAN's split-off energies were typically 5% under the measured ones (in Carrier and Wei, arXiv:cond-mat/0403409), while its gaps are usually too narrow, and its spin splittings have had only one test against measurement (Sakano et al., arXiv:1205.3005)."}, "notes": ["The bands, and so the gap, were made self-consistent with spin–orbit coupling, with no atom moved.", "The crystal has an inversion, which with time reversal keeps every level twofold, so no band's spins are split.", "The remaining notes are on the crystal's structure and ground state.", "The gap in r²SCAN is typically 20 to 30% too narrow, by our tests."], "values": {"r²SCAN_gap_without_the_coupling_eV": 4.09, "r²SCAN_gap_with_the_coupling_eV": 4.09, "valence_top_at": "X", "conduction_bottom_at": "Γ", "valence_spin_splitting_meV": 0, "valence_spin_splitting_coefficient_α_eV_Å": 0, "conduction_spin_splitting_meV": 0, "conduction_spin_splitting_coefficient_α_eV_Å": 0}, "structure": {"cell": {"a": 9.401}, "sites": [["Na", "24d", 0, 0.25, 0.25], ["Mg", "4a", 0, 0, 0], ["H", "8c", 0.25, 0.25, 0.25], ["H", "24e", 0.2136, 0, 0]], "relaxed_in": "r²SCAN", "starting_structure": "a calculated one, made by putting other elements into a structure from the Materials Project or the Crystallography Open Database and relaxing it with the learned potential PET-OMat"}, "ground_state": {"method": "r²SCAN", "program": "dft", "energy_above_hull_meV_per_atom": 5, "magnetic_order": "none"}, "notes_on_the_results": {"notes": ["Without the coupling, neither edge is a threefold level that lies clear of the other bands, so no split-off energy is given."]}, "run_times": {"this_property": ["r²SCAN+SOC single point with band energies (15 atoms, 4×4×4 k-mesh, with a search for the band edges over many further k-points): 3 s on 16 vCPUs (AMD EPYC)."]}}